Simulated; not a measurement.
{"molecule": "Cu(nacnac)(PF3)", "what": "How (N,N'-dimethyl-2,4-pentanediiminato)(trifluorophosphine)copper ionises, takes up an electron and breaks into ions, in the gas", "formula": "C7H13CuF3N2P", "ligands": {"nacnac": "N,N'-dimethyl-2,4-pentanediiminato", "PF3": "trifluorophosphine"}, "about": "Each species is calculated as one molecule in vacuum, in its lowest form found. Molecules are chosen to fill series, and some have never been made.", "series": ["The ions of Cu(PF3)X, in the gas", "The ions of Cu(nacnac)L (L neutral), in the gas", "Ions by the loss of X from Cu(PF3)X, in the gas", "Ions by the loss of nacnac from Cu(nacnac)L (L neutral), in the gas", "Ions by the loss of PF3 from Cu(PF3)X, in the gas", "Ions by the loss of L from Cu(nacnac)L (L neutral), in the gas"], "method": {"program": "PySCF 2.15.1, with density fitting. Our own code converges most of its orbitals, by direct minimisation, moves the atoms, and does some of its sums in a faster order.", "structures": "Relaxed in ωB97X-D3(BJ) and def2-TZVP (def2-SVP on C and H past 12 atoms), with core potentials beyond Kr, and with diffuse s and p functions for an anion. Differences of its forces gave the harmonic vibrations. Hirshfeld's charges and spins rest on spherical, spin-restricted Hartree–Fock atoms in their ground configurations, with fractional fillings.", "search": "A neutral's shapes, conformers and spins were searched with the learned potential OrbMol-v2, and then with DFT. Each ion was relaxed in its likely spins, first in def2-SVP, from the neutral's structure, from forms that the potential proposed and, with up to 8 atoms, from stretched and bent ones. It's the lowest form that any start reached, even if its bonds changed. Other isomers weren't searched for, and may lie lower. For Cu(PF3), a low form with other bonds that the search had passed over was then tried in ωB97M-V. Whatever its spin, such a further form is given only if, with the shared terms, it's over 0.05 eV below the first in ωB97M-V, and below it in another functional too.", "energies": "Differences of single points on those structures, with all electrons and scalar relativity (X2C), in x2c-TZVPPall with diffuse s, p and d functions (on H, x2c-TZVPall with a diffuse s). Each electronic state is the lowest found in ωB97X-D3(BJ), and the other methods start from it. Open shells are unrestricted, and so is a singlet where that was found to lower it. The main method is ωB97M-V, whose VV10 term is added after convergence, and B2GP-PLYP is a double hybrid. Each species has the spin that is lowest in ωB97M-V, unless all three other functionals put another lower. PBE0, and r²SCAN more so, tend to spread a hole or an extra electron too widely, which makes such ions too stable. An anion counts only if it holds its electron, in ωB97M-V and at its own structure, since the energy of one that doesn't depends on the basis.", "shared_terms": "Every method's value includes the same spin–orbit shift, from two-component X2C with Boettger's screening, in a split-valence basis, with 30% exact and 70% non-collinear Slater exchange, whose spin part is scaled where a transition metal's spin would otherwise change. In tests that scaling itself lowered a state by up to 0.14 eV (2% of an ionisation energy), and which states had it isn't recorded. The shift can also miss much of a degenerate level's lowering, which matters most in small radicals of heavy metals. Adiabatic values and thresholds are for 0 K, with the same unscaled zero-point energies. Vertical ones have none. An affinity is positive where the anion lies below the neutral.", "neutrals_whose_search_was_refined_in_PBE0-D3(BJ)_in_dft": ["Cu(nacnac)(PF3)", "nacnac", "Cu(nacnac)", "PF3"]}, "checks_against_measurements": ["On 24 measured vertical ionisation energies of transition metals' compounds (d⁰ and d¹⁰ halides and oxides, metallocenes and two carbonyls), ωB97M-V is off by a mean of 0.22 eV (2.3%), which passes the limit of 5% that was set beforehand, as do its trends. It had no case like this one, so this counts as unchecked.", "On 23 measured adiabatic ionisation energies of transition metals' compounds (small oxides, carbonyls, Cp compounds and three monofluorides), ωB97M-V is off by a mean of 0.22 eV (2.9%), which passes the limit of 5% that was set beforehand, as do its trends. It had no case like this one, so this counts as unchecked.", "On 36 measured adiabatic electron affinities of transition metals' compounds (mostly oxides and carbonyls, with only two halides), ωB97M-V is off by a mean of 0.20 eV (9.8%), which passes the limit of 12% that was set beforehand, as do its trends. It had no case like this one, so this counts as unchecked.", "On 14 measured vertical detachment energies (two thirds of them of metal halides' closed-shell anions), ωB97M-V is off by a mean of 0.13 eV (2.7%), but that is too few to judge. It gave no value for 1 more. Its mean signed error is -2.0%, and its largest is 0.22 eV. Its differences between related molecules are 17% off, and 5 of the 5 that are clearly not zero have the right sign. The other methods' mean errors are PBE0-D3(BJ) 11.1% on 14, r²SCAN-D4 15.0% on 14, B2GP-PLYP-D3(BJ) 5.4% on 14, CCSD(T) 1.2% on 14.", "On 16 measured thresholds of dissociative ionisation (of halomethanes, three hydrides and three carbonyls), ωB97M-V is off by a mean of 0.25 eV (2.1%), which passes the limit of 3% that was set beforehand, as do its trends. It had no case like this one, so this counts as unchecked.", "Vertical affinities and the other thresholds have no check of their own."], "check_of_the_search": "120 of these molecules, of up to 25 atoms, were drawn at random and calculated again from other starts, with twice the search. Of 63 main-group ones, 59 kept their ionisation energies and adiabatic affinity within 0.05 eV (about 0.5% of an ionisation energy), and in 1 a value changed by over 0.2 eV or only one search found the ion. Of 57 with a transition metal, 54 kept their ionisation energies and adiabatic affinity within 0.05 eV (about 0.5% of an ionisation energy), and in none a value changed by over 0.2 eV or only one search found the ion.", "check_in_a_second_code": "Psi4 1.11 repeated ωB97M-V's single points for 56 small molecules drawn at random, from its own first guess and with no search for the electronic state. Of 99 adiabatic ionisation energies and affinities, 88 agree within 0.02 eV (about 0.2% of an ionisation energy, or 1% of an affinity), and 9 differ by over 0.1 eV. In 8 of those Psi4's total energies are the higher, as they would be if it stopped in a higher state. The median difference is 0.3 meV. ", "doubts": ["Some of these results are doubtful; see the notes after them."], "ionisation": {"vertical_ionisation_energy": {"eV": {"ωB97M-V": 6.84, "PBE0-D3(BJ)": 6.79, "r²SCAN-D4": 6.79, "B2GP-PLYP-D3(BJ)": 7.07}, "agreement": "They agree on its sign, and span 0.28 eV (4% of ωB97M-V's).", "of_which_eV": {"spin–orbit": 0.0}}, "adiabatic_ionisation_energy": {"eV": {"ωB97M-V": 6.66, "PBE0-D3(BJ)": 6.64, "r²SCAN-D4": 6.71, "B2GP-PLYP-D3(BJ)": 6.92}, "agreement": "They agree on its sign, and span 0.28 eV (4% of ωB97M-V's).", "of_which_eV": {"zero-point": -0.03, "spin–orbit": 0.0}}, "the_ion's_relaxation_from_the_neutral's_structure_in_ωB97M-V_eV": -0.15, "the_orbital_that_is_emptied_in_ωB97M-V": {"percent_on": {"N 2p": 46, "C 2p": 44, "H 1s": 6}, "rms_radius_Å": 2.0, "without_that_electron_it_is_a": "doublet"}}, "attachment": {"adiabatic_electron_affinity": {"eV": {"ωB97M-V": 0.04, "PBE0-D3(BJ)": 0.12, "r²SCAN-D4": 0.09, "B2GP-PLYP-D3(BJ)": -0.14}, "agreement": "They disagree on its sign, and span 0.26 eV.", "of_which_eV": {"zero-point": 0.11, "spin–orbit": 0.0}}, "anion's_vertical_detachment_energy": {"eV": {"ωB97M-V": 2.7, "PBE0-D3(BJ)": 2.69, "r²SCAN-D4": 2.44, "B2GP-PLYP-D3(BJ)": 2.58}, "agreement": "They agree on its sign, and span 0.26 eV (10% of ωB97M-V's).", "of_which_eV": {"spin–orbit": 0.0}}, "the_extra_electron's_orbital_in_the_relaxed_anion_in_ωB97M-V": {"percent_on": {"P 3p": 63, "F 2p": 20, "Cu 3d": 6}, "rms_radius_Å": 1.8, "without_that_electron_it_is_a": "singlet"}, "notes": ["At the neutral's structure, Cu(nacnac)(PF3)⁻ isn't bound in these calculations, so no vertical affinity is given."]}, "breaking": {"a_threshold_is": "The least energy that an electron has to bring, for two parts at rest in their lowest forms. An ion can appear later than that, since no barrier or rate of breaking is calculated, and attachment happens only at the molecule's resonances, which aren't calculated either. A negative threshold means that the step gives out energy. To break a bond into neutrals or an ion pair, an electron usually has to excite the molecule first, which can take several eV more than the energy given. Only the breaks that are listed were calculated, and another, such as one within a ligand or the loss of H2 or HX, may need less.", "breaks": [{"parts": [{"species": "Cu(PF3)", "name": "(trifluorophosphine)copper", "spins": {"Cu(PF3)": "doublet", "Cu(PF3)⁺": "singlet", "Cu(PF3)⁻": "singlet"}, "in_ωB97M-V_eV": {"adiabatic ionisation energy": 6.35, "adiabatic electron affinity": 1.29}}, {"species": "nacnac", "name": "the neutral radical of the N,N'-dimethyl-2,4-pentanediiminato ligand", "spins": {"nacnac": "doublet", "nacnac⁺": "singlet", "nacnac⁻": "singlet"}, "in_ωB97M-V_eV": {"adiabatic ionisation energy, to nacnac⁺ (rearranged)": 4.39, "adiabatic electron affinity": 1.7}, "notes": ["nacnac⁺ has 1 new N–N contact at a bonding distance (1.36 Å).", "In the search's def2-SVP, the lowest form with the neutral's bonds is a singlet 3.6 eV higher, which may not be a minimum."]}], "thresholds": [{"bond dissociation energy at 0 K": "Cu(nacnac)(PF3) → Cu(PF3) + nacnac", "eV": {"ωB97M-V": 4.44, "PBE0-D3(BJ)": 4.4, "r²SCAN-D4": 4.62, "B2GP-PLYP-D3(BJ)": 4.95}, "agreement": "They agree on its sign, and span 0.55 eV (12% of ωB97M-V's).", "of_which_eV": {"zero-point": -0.16, "spin–orbit": 0.0}}, {"dissociative ionisation": "e⁻ + Cu(nacnac)(PF3) → Cu(PF3)⁺ + nacnac + 2 e⁻", "eV": {"ωB97M-V": 10.79, "PBE0-D3(BJ)": 10.89, "r²SCAN-D4": 11.36, "B2GP-PLYP-D3(BJ)": 11.39}, "agreement": "They agree on its sign, and span 0.60 eV (6% of ωB97M-V's).", "of_which_eV": {"zero-point": -0.13, "spin–orbit": 0.0}, "dissociation_energy_of_Cu(nacnac)(PF3)⁺_into_these_in_ωB97M-V_eV": 4.13}, {"dissociative ionisation": "e⁻ + Cu(nacnac)(PF3) → Cu(PF3) + nacnac⁺ (rearranged) + 2 e⁻", "eV": {"ωB97M-V": 8.83, "PBE0-D3(BJ)": 8.72, "r²SCAN-D4": 9.17, "B2GP-PLYP-D3(BJ)": 9.21}, "agreement": "They agree on its sign, and span 0.49 eV (6% of ωB97M-V's).", "of_which_eV": {"zero-point": 0.02, "spin–orbit": 0.0}, "dissociation_energy_of_Cu(nacnac)(PF3)⁺_into_these_in_ωB97M-V_eV": 2.18}, {"dissociative attachment": "e⁻ + Cu(nacnac)(PF3) → Cu(PF3)⁻ + nacnac", "eV": {"ωB97M-V": 3.15, "PBE0-D3(BJ)": 3.03, "r²SCAN-D4": 3.23, "B2GP-PLYP-D3(BJ)": 3.65}, "agreement": "They agree on its sign, and span 0.62 eV (20% of ωB97M-V's).", "of_which_eV": {"zero-point": -0.19, "spin–orbit": 0.0}, "dissociation_energy_of_Cu(nacnac)(PF3)⁻_into_these_in_ωB97M-V_eV": 3.18}, {"dissociative attachment": "e⁻ + Cu(nacnac)(PF3) → Cu(PF3) + nacnac⁻", "eV": {"ωB97M-V": 2.73, "PBE0-D3(BJ)": 2.74, "r²SCAN-D4": 2.96, "B2GP-PLYP-D3(BJ)": 3.1}, "agreement": "They agree on its sign, and span 0.37 eV (14% of ωB97M-V's).", "of_which_eV": {"zero-point": -0.18, "spin–orbit": 0.0}, "dissociation_energy_of_Cu(nacnac)(PF3)⁻_into_these_in_ωB97M-V_eV": 2.77}, {"ion pair": "e⁻ + Cu(nacnac)(PF3) → Cu(PF3)⁻ + nacnac⁺ (rearranged) + e⁻", "eV": {"ωB97M-V": 7.54, "PBE0-D3(BJ)": 7.35, "r²SCAN-D4": 7.78, "B2GP-PLYP-D3(BJ)": 7.91}, "agreement": "They agree on its sign, and span 0.56 eV (7% of ωB97M-V's).", "of_which_eV": {"zero-point": -0.01, "spin–orbit": 0.0}}]}, {"parts": [{"species": "Cu(nacnac)", "name": "(N,N'-dimethyl-2,4-pentanediiminato)copper", "spins": {"Cu(nacnac)": "singlet", "Cu(nacnac)⁺": "doublet"}, "in_ωB97M-V_eV": {"adiabatic ionisation energy": 6.65}, "notes": ["The lowest form found of Cu(nacnac)⁻ doesn't hold its electron in ωB97M-V."]}, {"species": "PF3", "name": "phosphorus trifluoride", "spins": {"PF3": "singlet", "PF3⁺": "doublet", "PF3⁻": "doublet"}, "in_ωB97M-V_eV": {"adiabatic ionisation energy": 11.4, "adiabatic electron affinity": -0.36}}], "thresholds": [{"bond dissociation energy at 0 K": "Cu(nacnac)(PF3) → Cu(nacnac) + PF3", "eV": {"ωB97M-V": 1.18, "PBE0-D3(BJ)": 1.32, "r²SCAN-D4": 1.61, "B2GP-PLYP-D3(BJ)": 1.44}, "agreement": "They agree on its sign, and span 0.43 eV (36% of ωB97M-V's).", "of_which_eV": {"zero-point": -0.06, "spin–orbit": 0.0}}, {"dissociative ionisation": "e⁻ + Cu(nacnac)(PF3) → Cu(nacnac)⁺ + PF3 + 2 e⁻", "eV": {"ωB97M-V": 7.83, "PBE0-D3(BJ)": 7.94, "r²SCAN-D4": 8.27, "B2GP-PLYP-D3(BJ)": 8.31}, "agreement": "They agree on its sign, and span 0.48 eV (6% of ωB97M-V's).", "of_which_eV": {"zero-point": -0.1, "spin–orbit": 0.0}, "dissociation_energy_of_Cu(nacnac)(PF3)⁺_into_these_in_ωB97M-V_eV": 1.18}, {"dissociative ionisation": "e⁻ + Cu(nacnac)(PF3) → Cu(nacnac) + PF3⁺ + 2 e⁻", "eV": {"ωB97M-V": 12.58, "PBE0-D3(BJ)": 12.5, "r²SCAN-D4": 12.64, "B2GP-PLYP-D3(BJ)": 12.7}, "agreement": "They agree on its sign, and span 0.20 eV (2% of ωB97M-V's).", "of_which_eV": {"zero-point": -0.03, "spin–orbit": 0.0}, "dissociation_energy_of_Cu(nacnac)(PF3)⁺_into_these_in_ωB97M-V_eV": 5.92}, {"dissociative attachment": "e⁻ + Cu(nacnac)(PF3) → Cu(nacnac) + PF3⁻", "eV": {"ωB97M-V": 1.54, "PBE0-D3(BJ)": 1.53, "r²SCAN-D4": 1.78, "B2GP-PLYP-D3(BJ)": 1.78}, "agreement": "They agree on its sign, and span 0.25 eV (16% of ωB97M-V's).", "of_which_eV": {"zero-point": -0.14, "spin–orbit": 0.0}, "dissociation_energy_of_Cu(nacnac)(PF3)⁻_into_these_in_ωB97M-V_eV": 1.58}, {"ion pair": "e⁻ + Cu(nacnac)(PF3) → Cu(nacnac)⁺ + PF3⁻ + e⁻", "eV": {"ωB97M-V": 8.19, "PBE0-D3(BJ)": 8.15, "r²SCAN-D4": 8.44, "B2GP-PLYP-D3(BJ)": 8.65}, "agreement": "They agree on its sign, and span 0.50 eV (6% of ωB97M-V's).", "of_which_eV": {"zero-point": -0.18, "spin–orbit": 0.0}}]}], "notes": ["In ωB97M-V the lowest dissociative ionisation here is e⁻ + Cu(nacnac)(PF3) → Cu(nacnac)⁺ + PF3 + 2 e⁻, at 7.83 eV. It's the lowest in the other methods too.", "In ωB97M-V the lowest dissociative attachment here is e⁻ + Cu(nacnac)(PF3) → Cu(nacnac) + PF3⁻, at 1.54 eV. It's the lowest in the other methods too."]}, "structures": [{"species": "Cu(nacnac)(PF3)", "spin": "singlet", "in_ωB97X-D3(BJ)": {"parts": [{"part": "Cu", "count": 1, "Hirshfeld_charge_e": 0.34}, {"part": "nacnac", "count": 1, "distances_Å": {"Cu–N": [1.928, 1.928]}, "Hirshfeld_charge_e": -0.32}, {"part": "PF3", "count": 1, "distances_Å": {"Cu–P": 2.093}, "Hirshfeld_charge_e": -0.02}], "angles_degrees": {"N–Cu–N": [102], "N–Cu–P": [129]}, "zero_point_energy_eV": 5.604, "atoms_Å": "Cu 0.000 0.000 0.000; C 3.914 1.187 1.158; C 2.592 0.457 1.019; N 1.675 0.935 0.191; C 1.973 2.154 -0.552; C 2.437 -0.706 1.804; C 1.339 -1.589 1.910; C 1.504 -2.748 2.874; N 0.205 -1.464 1.238; C -0.848 -2.449 1.457; H 3.758 2.217 1.514; H 4.578 0.674 1.865; H 4.429 1.256 0.186; H 1.105 2.425 -1.167; H 2.189 3.010 0.110; H 2.836 2.033 -1.230; H 3.294 -0.959 2.429; H 1.384 -3.711 2.353; H 0.738 -2.712 3.665; H 2.492 -2.732 3.350; H -1.723 -2.186 0.847; H -1.178 -2.486 2.510; H -0.536 -3.469 1.169; F -1.619 -0.182 -2.682; P -1.625 0.437 -1.245; F -1.952 1.919 -1.636; F -3.075 0.017 -0.823"}}, {"species": "Cu(nacnac)(PF3)⁺", "spin": "doublet", "⟨S²⟩_in_ωB97M-V": 0.79, "starts_relaxed": {"by the learned potential": 22, "by DFT": 2}, "in_ωB97X-D3(BJ)": {"parts": [{"part": "Cu", "count": 1, "Hirshfeld_charge_e": 0.36, "Hirshfeld_spin": 0.03}, {"part": "nacnac", "count": 1, "distances_Å": {"Cu–N": [1.99, 1.99]}, "Hirshfeld_charge_e": 0.51, "Hirshfeld_spin": 0.97}, {"part": "PF3", "count": 1, "distances_Å": {"Cu–P": 2.151}, "Hirshfeld_charge_e": 0.12, "Hirshfeld_spin": 0.0}], "angles_degrees": {"N–Cu–N": [99], "N–Cu–P": [130, 131]}, "zero_point_energy_eV": 5.57, "atoms_Å": "Cu 0.000 0.000 0.000; C 3.985 1.200 1.194; C 2.662 0.490 1.043; N 1.725 0.956 0.268; C 1.975 2.200 -0.456; C 2.490 -0.726 1.807; C 1.375 -1.634 1.962; C 1.572 -2.787 2.916; N 0.254 -1.467 1.320; C -0.829 -2.421 1.549; H 3.835 2.213 1.598; H 4.664 0.659 1.864; H 4.478 1.310 0.216; H 1.082 2.483 -1.025; H 2.224 3.019 0.237; H 2.817 2.081 -1.158; H 3.365 -1.001 2.399; H 1.406 -3.747 2.402; H 0.846 -2.732 3.743; H 2.581 -2.795 3.344; H -1.718 -2.112 0.988; H -1.090 -2.478 2.618; H -0.535 -3.430 1.217; F -1.594 -0.333 -2.706; P -1.627 0.407 -1.347; F -1.836 1.865 -1.829; F -3.066 0.073 -0.880"}}, {"species": "Cu(nacnac)(PF3)⁻", "spin": "doublet", "⟨S²⟩_in_ωB97M-V": 0.75, "starts_relaxed": {"by the learned potential": 18, "by DFT": 3}, "in_ωB97X-D3(BJ)": {"parts": [{"part": "Cu", "count": 1, "Hirshfeld_charge_e": 0.3, "Hirshfeld_spin": 0.09}, {"part": "nacnac", "count": 1, "distances_Å": {"Cu–N": [1.986, 1.988]}, "Hirshfeld_charge_e": -0.6, "Hirshfeld_spin": 0.02}, {"part": "PF3", "count": 1, "distances_Å": {"Cu–P": 2.216}, "Hirshfeld_charge_e": -0.7, "Hirshfeld_spin": 0.9}], "angles_degrees": {"N–Cu–N": [98], "N–Cu–P": [130, 132]}, "zero_point_energy_eV": 5.492, "atoms_Å": "Cu 0.000 0.000 0.000; C 3.608 0.496 2.340; C 2.290 -0.020 1.780; N 1.724 0.611 0.774; C 2.371 1.791 0.219; C 1.761 -1.177 2.411; C 0.566 -1.891 2.126; C 0.292 -3.100 3.009; N -0.286 -1.578 1.176; C -1.474 -2.396 0.986; H 3.499 1.528 2.711; H 3.962 -0.134 3.168; H 4.386 0.515 1.560; H 1.745 2.189 -0.591; H 2.502 2.596 0.969; H 3.370 1.568 -0.203; H 2.358 -1.573 3.235; H 0.233 -4.021 2.407; H -0.675 -2.995 3.529; H 1.079 -3.229 3.764; H -2.041 -2.003 0.131; H -2.142 -2.382 1.870; H -1.233 -3.455 0.773; F -0.421 2.268 -2.039; P -1.230 0.780 -1.670; F -2.511 1.668 -1.218; F -2.328 -0.537 -1.933"}}], "notes_on_the_results": {"doubts": ["In the reference determinant of B2GP-PLYP-D3(BJ), Cu(nacnac)(PF3)⁺ is a mixture of spins (⟨S²⟩ is 0.91, against 0.75 for a pure doublet), which makes B2GP-PLYP-D3(BJ) less sure.", "In the reference determinant of B2GP-PLYP-D3(BJ), nacnac is a mixture of spins (⟨S²⟩ is 0.94, against 0.75 for a pure doublet), which makes B2GP-PLYP-D3(BJ) less sure.", "In the reference determinant of B2GP-PLYP-D3(BJ), Cu(nacnac)⁺ is a mixture of spins (⟨S²⟩ is 0.91, against 0.75 for a pure doublet), which makes B2GP-PLYP-D3(BJ) less sure.", "In the reference determinant of B2GP-PLYP-D3(BJ), Cu(nacnac)(PF3)⁺ at the neutral's structure is a mixture of spins (⟨S²⟩ is 0.94, against 0.75 for a pure doublet), which makes B2GP-PLYP-D3(BJ) less sure."]}, "run_times": ["ωB97X-D3(BJ) relaxations of a neutral species, with its vibrations, and its single points in four functionals and with spin–orbit coupling, and its ions at that structure, its Hartree–Fock orbitals and its dipole in small fields, in PySCF, 2 runs (23 to 27 atoms): 1,128 to 2,984 s each on 16 vCPUs (AMD EPYC, Intel Xeon).", "search over the ions' shapes, conformers and spins, with the learned potential OrbMol-v2, 5 runs (4 to 27 atoms): 19 to 385 s each on 4 vCPUs (AMD EPYC).", "ωB97X-D3(BJ) relaxations of a cation, with its vibrations, and its single points in four functionals and with spin–orbit coupling, in PySCF, 2 runs (23 to 27 atoms): 1,059 to 4,111 s each on 16 vCPUs (AMD EPYC, Intel Xeon).", "ωB97X-D3(BJ) relaxations of an anion, with its vibrations, and its single points in four functionals and with spin–orbit coupling, in PySCF (27 atoms): 6,586 s on 16 vCPUs (Intel Xeon).", "search over shapes, conformers and spins, with the learned potential OrbMol-v2 (5 atoms): 18 s on 4 vCPUs (AMD EPYC).", "ωB97X-D3(BJ) relaxations of a neutral species, with its vibrations, and its single points in four functionals and with spin–orbit coupling, and its ions at that structure, its Hartree–Fock orbitals and its dipole in small fields, in PySCF, 2 runs (4 to 5 atoms): 63 to 670 s each on 4 vCPUs (AMD EPYC).", "ωB97X-D3(BJ) relaxations of a cation, with its vibrations, and its single points in four functionals and with spin–orbit coupling, in PySCF, 2 runs (4 to 5 atoms): 135 to 234 s each on 4 vCPUs (AMD EPYC).", "ωB97X-D3(BJ) relaxations of an anion, with its vibrations, and its single points in four functionals and with spin–orbit coupling, in PySCF, 2 runs (4 to 5 atoms): 226 to 694 s each on 4 vCPUs (AMD EPYC).", "ωB97X-D3(BJ) relaxations of a neutral species, with a single point in ωB97M-V, in PySCF (5 atoms): 43 s on 4 vCPUs (AMD EPYC).", "ωB97X-D3(BJ) relaxations of a neutral species, with its vibrations, and its single points in four functionals and with spin–orbit coupling, and its ions at that structure, its Hartree–Fock orbitals and its dipole in small fields, in PySCF (22 atoms): 1,547 s on 8 vCPUs (AMD EPYC).", "ωB97X-D3(BJ) relaxations of a cation, with its vibrations, and its single points in four functionals and with spin–orbit coupling, in PySCF (22 atoms): 863 s on 8 vCPUs (AMD EPYC).", "ωB97X-D3(BJ) relaxations of an anion, with its vibrations, and its single points in four functionals and with spin–orbit coupling, in PySCF (22 atoms): 1,187 s on 8 vCPUs (AMD EPYC).", "ωB97X-D3(BJ) relaxations of an anion, in PySCF (23 atoms): 1,493 s on 16 vCPUs (AMD EPYC)."]}